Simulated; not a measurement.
{"formula": "FrSb(PO4)2", "space_group": "P-3", "property": "electric field gradients and quadrupole couplings", "method": {"name": "r²SCAN", "program": "dft", "known_error": "In our tests on 74 crystals, 83 quadrupole couplings of various elements lay typically 10% from the measured ones, and within 25% four times in five, though small ones can be far off."}, "notes": ["The gradients are for atoms at rest. Vzz is the tensor's principal value of largest size. A coupling is the size of eQVzz/h, for the isotope's tabulated quadrupole moment Q (Stone, IAEA, INDC(NDS)-0833, 2021). A site's number counts its element's sites in the structure's order.", "Spin–orbit coupling is left out, which can move the gradients at and beside Sb. In our tests it moved some heavy elements' by next to nothing, and Bi's in Bi₂Se₃ by over half.", "We haven't compared a gradient at Fr with measurement, so the known error doesn't cover it.", "The remaining notes are on the crystal's structure and ground state.", "Nearly all the compounds of Fr from which the hull is built are copies of like elements' compounds, so a missing competing phase is likelier than usual.", "The gap in r²SCAN is typically 20 to 30% too narrow, by our tests."], "structure": {"cell": {"a": 4.861, "c": 9.475}, "sites": [["Fr", "1a", 0, 0, 0], ["Sb", "1b", 0, 0, 0.5], ["P", "2d", "1/3", "2/3", 0.3168], ["O", "2d", "1/3", "2/3", 0.1607], ["O", "6g", 0.0563, 0.35, 0.3775]], "relaxed_in": "r²SCAN", "starting_structure": "a guess, made by putting other elements into another crystal's structure, with its cell estimated from like compounds, by learned potentials and a fit to DFT's volumes"}, "values": {"sites": {"Fr": {"Vzz_1e21_V_per_m2": 11.0, "asymmetry": 0.0}, "Sb": {"Vzz_1e21_V_per_m2": -0.099, "asymmetry": 0.0, "Vzz_axis": "along c", "isotope": "121Sb", "quadrupole_coupling_size_MHz": 1.3, "highest_NQR_line_MHz": 0.389}, "P": {"Vzz_1e21_V_per_m2": -5.54, "asymmetry": 0.0}, "O1": {"Vzz_1e21_V_per_m2": 7.59, "asymmetry": 0.0, "isotope": "17O", "quadrupole_coupling_size_MHz": 4.7, "highest_NQR_line_MHz": 1.41}, "O2": {"Vzz_1e21_V_per_m2": 13.2, "asymmetry": 0.39, "isotope": "17O", "quadrupole_coupling_size_MHz": 8.16, "highest_NQR_line_MHz": 2.38}}}, "ground_state": {"method": "r²SCAN", "program": "dft", "energy_above_hull_meV_per_atom": 0, "magnetic_order": "none"}, "notes_on_the_results": {"notes": ["By Löwdin's projections, Sb's p orbital along the axis of Vzz holds 0.56 electrons, and the two across it 0.55 each on average. These counts move charge from anions to cations, so they compare only between sites with like neighbours, and to about 0.03 electron. In our tests an imbalance of under 0.2 electron followed the gradient poorly."]}, "run_times": {"this_property": ["r²SCAN single point with electric field gradients (12 atoms, 243 k-points): 28 s on 4 vCPUs (Intel Xeon).", "r²SCAN single point (12 atoms, 243 k-points): 31 s on 4 vCPUs (Intel Xeon).", "Together these used 3.9 vCPU-minutes."]}}